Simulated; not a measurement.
{"formula": "YNiGe2", "space_group": "Immm", "property": "optical response and colour of a metal", "method": {"name": "r²SCAN", "program": "dft", "known_error": "In our tests on 21 metals, its reflectance near 633 nm missed the measured one by 4 percentage points in the median, but by 19 to 28 in copper, TiN and AuAl₂, and in an earlier test by 38 in VN."}, "notes": ["The spectrum is that of independent particles, without local fields or spin–orbit coupling. The free electrons' damping isn't calculated, but taken as 0.1 eV. The transitions between bands are smeared by 0.1 eV, and their lifetimes, which would smooth peaks and dips, are left out.", "A reflectance is a flat surface's at normal incidence, and the colour is that of its mirror reflection in daylight. They and ε are means over polarisations. The film is free-standing and has that mean ε, and the sunlight is AM1.5G. The sphere is far smaller than the wavelength, and a value for a range is a mean over photon energy.", "The lowest plasmon is taken as the first energy at which ε₁ rises through zero with an ε₂ under 2, or under 5 if that zero is sharp. The strongest peak of energy loss can lie far higher. Over 8 eV ε₁ often grazes zero, so the plasmon can be many eV wide, and another zero could have counted. Its energy hasn't been tested against measurement."], "values": {"unscreened_plasma_energy_of_free_electrons_eV": 3.97, "least_unscreened_plasma_energy_over_polarisations_eV": 2.87, "polarisation_of_plasmon_and_onset": "along a", "lowest_plasmon_eV": 16.53, "interband_onset_eV": null, "reflectance_percent": {"450 nm": 46, "550 nm": 50, "633 nm": 50, "650 nm": 50}, "permittivity_at_633_nm": {"ε1": 4.3, "ε2": 19}, "interband_ε2": {"0.5 eV": 44, "0.75 eV": 22, "1 eV": 22, "1.25 eV": 24, "1.5 eV": 23, "2 eV": 19, "3 eV": 15, "5 eV": 11}, "colour_CIELAB": {"L*": 76, "a*": -1, "b*": 3, "C*": 3}, "sunlight_absorbed_by_an_opaque_piece_percent": 46, "daylight_through_a_10_nm_film_percent": 24, "width_of_hyperbolic_range_eV": 0.0, "absorption_of_a_small_sphere_in_water_um2_per_um3": {"400 to 700 nm": 14, "700 to 1350 nm": 5.7}, "mean_interband_ε2_from_800_to_2500_nm": 25}, "structure": {"cell": {"a": 4.154, "b": 8.466, "c": 15.918}, "sites": [["Y", "4g", 0, 0.2417, 0], ["Y", "4i", 0, 0, 0.2042], ["Ni", "8l", 0, 0.2492, 0.3515], ["Ge", "4i", 0, 0, 0.4207], ["Ge", "4j", 0.5, 0, 0.0768], ["Ge", "8l", 0, 0.3424, 0.196]], "relaxed_in": "r²SCAN", "starting_structure": "a guess, made by putting other elements into another crystal's structure, and relaxing or resizing it with learned potentials"}, "ground_state": {"method": "r²SCAN", "program": "dft", "energy_above_hull_meV_per_atom": 14, "magnetic_order": "none"}, "notes_on_the_results": {"notes": ["The free electrons' plasma energy is 3.97 eV (4.5 along a, 2.9 along b and 4.3 along c). The plasmon is given for light polarised along a, where the crystal conducts best. That polarisation's ε₁ first rises through zero at 1.19 eV, but with an ε₂ of 15 that is too damped to count as a plasmon. The lowest zero that is sharp, or has little loss, is the plasmon at 16.53 eV.", "For light polarised along a, the ε₂ of the transitions between bands is already over 1 at 0.3 eV, the lowest energy that is looked at, so no onset is given. A clear window, in which it stays under 1 just above the plasmon, is looked for only where the plasmon lies under 5 eV.", "At 633 nm, depending on the polarisation, it reflects 46% along a, 51% along b and 52% along c, a contrast of 5 points by the unrounded values.", "The absorption of a small sphere of it in water has no strong, clear peak between 0.5 and 5 eV, but rises to 49 μm² per μm³ by 5 eV. The sphere's plasmon needs ε₁ near −3.5 and a small ε₂.", "From 0.69 eV to 1.75 eV, ε₁ is negative for one polarisation and positive for another, and that is the widest of several such stretches. But to count as hyperbolic it has to be larger in size than ε₂ in both, and no such range is 0.05 eV wide. Within that stretch it comes nearest at 0.88 eV, where ε is −11 + 19i along a, 12 + 21i along b and −9.3 + 27i along c.", "The remaining notes are on the crystal's structure and ground state.", "The crystal lies 14 meV per atom above another structure of this formula, one from the Materials Project in space group Cmcm."]}, "run_times": {"this_property": ["r²SCAN single point with independent-particle optics (16 atoms, 225 k-points, 239 bands, k·p interpolation between the k-points): 7.8 min on 4 vCPUs (Intel Xeon)."]}}